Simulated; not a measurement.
{"formula": "Rb4Au2BrCl", "space_group": "P2/m", "property": "refractive index and optical absorption", "method": {"name": "r²SCAN+rVV10 by independent particles, moved to HSE06's gap, without excitons, local fields, phonons or spin–orbit coupling", "program": "dft", "known_error": "In our tests on 54 crystals with direct gaps over 1.2 eV, it missed the refractive index measured below the gap by 3% on average, while Abbe numbers were about a quarter too high, and absorption near the edge was often only half the measured."}, "notes": ["If p, d or f levels of Au form a band edge, spin–orbit coupling mixes them, which can brighten a weak or forbidden transition, though not one that parity forbids, and can shrink the spread between polarisations.", "The onsets share the error of HSE06's gap. In our tests on 150 semiconductors to which it gave 1 to 4 eV, HSE06 missed the measured gap by 0.3 eV on average, and was up to about 1 eV too narrow in ionic ones.", "Coordinates of k are in the reciprocal axes of the conventional cell.", "The remaining notes are on the crystal's structure and ground state.", "In our tests on compounds of Rh, Ir, Pd, Pt or Au with oxygen or a halogen, the gap in r²SCAN+rVV10 was typically 30 to 50% narrower than HSE06's, which may itself be too wide."], "structure": {"cell": {"a": 8.243, "b": 4.756, "c": 8.399, "beta": 109.07}, "sites": [["Rb", "2m", 0.254, 0, 0.7433], ["Rb", "2n", 0.2597, 0.5, 0.261], ["Au", "1a", 0, 0, 0], ["Au", "1e", 0.5, 0.5, 0], ["Br", "1f", 0, 0.5, 0.5], ["Cl", "1g", 0.5, 0, 0.5]], "relaxed_in": "r²SCAN+rVV10", "starting_structure": "a calculated one from the Alexandria database"}, "values": {"refractive_index_at_long_wavelengths": 1.87, "electronic_permittivity": 3.5, "refractive_index_at_589_nm": 1.97, "refractive_index_at_589_nm_by_polarisation": {"perpendicular to the ab plane": 1.93, "along b": 1.99, "along a": 1.99}, "birefringence_at_long_wavelengths": 0.031, "birefringence_at_589_nm": 0.061, "abbe_number": 11, "onset_of_direct_absorption_at_1_per_μm_eV": 3.5, "onset_above_band_gap_eV": 0.24, "onset_of_direct_absorption_at_10_per_μm_eV": 3.62, "direct_absorption_at_589_nm_per_μm": 0, "efficiency_of_an_ideal_solar_cell_0.5_μm_thick_by_direct_absorption_percent": 1.2}, "ground_state": {"method": "r²SCAN+rVV10", "program": "dft", "energy_above_hull_meV_per_atom": 65, "magnetic_order": "none"}, "notes_on_the_results": {"notes": ["Every transition is moved up by 0.26 eV, which makes the least direct gap 3.36 eV, as in HSE06. The band gap in HSE06 is 3.26 eV, and without phonons nothing is absorbed between the two.", "The transition across r²SCAN+rVV10's least direct gap, at the zone-boundary point k = (0, 0, 0.5), is forbidden or nearly so: its Kane energy 2|p|²/m is under 0.01 eV. The first transition at that point whose mean Kane energy is 1 eV or more lies 0.18 eV higher.", "Some polarisation reaches 1 per μm at 3.48 eV, and at 3.91 eV all of them do, a spread of 0.43 eV. The first polarisation lies at 10° from a and the last perpendicular to the ab plane, 80° apart.", "Up to 10 eV, the mean ε₂, smoothed by 0.1 eV, has peaks of 4.6 at 4.0 eV, 6.4 at 5.0 eV, 2.6 at 6.0 eV and 2.1 at 7.6 eV."]}, "run_times": {"this_property": ["HSE06 single point with band energies (8 atoms, 16 k-points, bands at 4 k-points): 5 s on 16 vCPUs (AMD EPYC).", "r²SCAN+rVV10 single point with independent-particle optics (8 atoms, 54 k-points, 97 bands, k·p interpolation between the k-points): 57 s on 4 vCPUs (Intel Xeon).", "r²SCAN+rVV10 single point with independent-particle optics (8 atoms, 54 k-points, 1 k-point for the optics, 21 empty bands): 39 s on 4 vCPUs (Intel Xeon).", "Together these used 7.7 vCPU-minutes."]}}